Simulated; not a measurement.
{"formula": "NiPd2Sb4", "space_group": "C2/m", "property": "orbital make-up of the electronic states", "method": {"name": "r²SCAN, with Löwdin's projections of the states", "program": "our DFT code", "known_error": "In our tests on 61 crystals, our DFT code and VASP agreed within 0.05 eV on a centre and 1 point on a share nine times in ten, but another choice of orbitals often changes a share by 10 to 60% of itself, and typically moves a centre by 0.1 eV, or by 0.3 for an early metal's d and 0.7 for a metal's p."}, "notes": ["Our DFT code projects the states on free atoms' orbitals, made orthogonal by Löwdin's method, and our own script averages over energy, so counts and shares are approximate.", "A shell's centre is the mean energy of the middle 80% of its filled states, over all its element's atoms, and its marks are the means around their 10% and 90% points. Its count includes its share of the bonds, so a formally empty shell has one too.", "Energies are from the Fermi level, and states are counted down to −12 eV, or −17 for Sb 5s and Sb 5p. A shell may have gaps between its marks, so its centre is a mean and needn't be a level. Weight in a distant band can pull a mark far out, and the centre too.", "Densities of states are of both spins, and are converged to about 5%, except beside narrow peaks and in dips. Those at the Fermi level are averaged over about 0.1 eV, so beside a steep edge they take in its tail.", "The rest of the states lies in shells that aren't named, such as most elements' outer s, or in no orbital, as between the atoms. Most metals' empty p shells aren't projected on, so their neighbours' counts and shares take in part of that weight.", "These states are calculated without spin–orbit coupling, which would split Sb 5p."], "structure": {"cell": {"a": 12.537, "b": 3.992, "c": 6.849, "beta": 121.43}, "sites": [["Ni", "2a", 0, 0, 0], ["Pd", "4i", 0.2612, 0, 0.2774], ["Sb", "4i", 0.1056, 0, 0.4434], ["Sb", "4i", 0.379, 0, 0.0371]], "relaxed_in": "r²SCAN", "starting_structure": "a calculated one from the Alexandria database"}, "values": {"filled_shells": {"Ni 3d": {"electrons_per_atom": 8.9, "centre_eV": -2.33, "lower_mark_eV": -3.9, "upper_mark_eV": -1.1}, "Pd 4d": {"electrons_per_atom": 9.3, "centre_eV": -3.7, "lower_mark_eV": -5.3, "upper_mark_eV": -2.1}, "Sb 5s": {"electrons_per_atom": 1.7, "centre_eV": -9.5, "lower_mark_eV": -11.4, "upper_mark_eV": -3.6}, "Sb 5p": {"electrons_per_atom": 3.3, "centre_eV": -3.49, "lower_mark_eV": -6.6, "upper_mark_eV": -0.8}}, "states_at_the_fermi_level_per_eV_per_atom": 0.41, "mean_states_per_eV_per_atom_in_ranges_from_the_fermi_level": {"−1.5 to 0 eV": 0.53, "−0.3 to 0 eV": 0.45, "0 to 0.3 eV": 0.37, "0 to 1.5 eV": 0.42}, "shares_at_the_fermi_level_percent": {"Sb 5p": 58, "Ni 3d": 16, "Pd 4d": 13, "Sb 5s": 8, "the rest": 6}, "states_at_the_fermi_level_per_eV_per_atom_of_its_element": {"Ni 3d": 0.44, "Pd 4d": 0.18, "Sb 5s": 0.058, "Sb 5p": 0.41}}, "ground_state": {"method": "r²SCAN", "program": "our DFT code", "energy_above_hull_meV_per_atom": 35, "magnetic_order": "none"}, "notes_on_the_results": {"notes": ["Within 1.5 eV of the Fermi level the density of states, per eV and atom and averaged over about 0.1 eV, is highest (0.67) at −1.20 eV. Within 1.5 eV of the Fermi level it is lowest (0.35) at +1.00 eV."]}, "run_times": {"this_property": ["Our DFT code, r²SCAN single point with density of states (7 atoms, 10×10×10 k-mesh, 19×19×19 k-mesh for the density of states): 87 s on 16 vCPUs (AMD EPYC)."]}}